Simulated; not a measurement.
{"formula": "La2ScGaO6", "space_group": "P2_1/c", "property": "Bader charges", "method": {"name": "r²SCAN, with Bader's analysis of the density", "program": "our DFT code", "known_error": "In our tests on over 100 crystals, our DFT code's and VASP's mean charges of an element differed by 0.01 e in the median, and by about 0.3 e at most, in perchlorates, where our DFT code's match a calculation with all the electrons."}, "notes": ["A Bader charge is not an oxidation state: in a salt it's usually smaller, and in an alloy it also counts how the atoms share the space.", "Our own script averages the atoms' charges, and gives any maximum of the density on a bond between two like atoms of a non-metal or metalloid to those atoms.", "The remaining notes are on the crystal's structure and ground state.", "The gap in r²SCAN is typically 20 to 30% too narrow, by our tests."], "structure": {"cell": {"a": 5.601, "b": 5.644, "c": 9.705, "beta": 125.02}, "sites": [["La", "4e", 0.2592, 0.0345, 0.7507], ["Sc", "2a", 0, 0, 0], ["Ga", "2d", 0.5, 0, 0.5], ["O", "4e", 0.1731, 0.0193, 0.2559], ["O", "4e", 0.2643, 0.7078, 0.0441], ["O", "4e", 0.3374, 0.2181, 0.0444]], "relaxed_in": "r²SCAN", "starting_structure": "a calculated one from the Alexandria database"}, "values": {"mean_charges_e": {"La": 2.14, "Sc": 2.06, "Ga": 1.99, "O": -1.39}, "mean_basin_volumes_Å3": {"La": 17.7, "Sc": 7.9, "Ga": 6.9, "O": 12.6}}, "ground_state": {"method": "r²SCAN", "program": "our DFT code", "energy_above_hull_meV_per_atom": 9, "magnetic_order": "none"}, "run_times": {"this_property": ["Our DFT code, r²SCAN single point with Bader charges (20 atoms, 150 k-points): 18 s on 16 vCPUs (AMD EPYC)."]}}